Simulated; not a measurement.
{"formula": "Ag3P11", "space_group": "Cm", "property": "Seebeck coefficient against doping and temperature", "of": {"carriers": "holes"}, "method": {"name": "Boltzmann equation at a constant relaxation time, on r²SCAN's bands with spin–orbit coupling", "program": "The DFT code and BoltzTraP2 26.3.1", "known_error": "In our tests on 18 doped crystals with gaps under 1 eV in r²SCAN, it missed 76 measured coefficients by 24 μV/K in the median, and nine in ten by under 100."}, "notes": ["BoltzTraP2 interpolated the bands from 458 k-points that symmetry leaves distinct, and misses further points near the edges by about 1 meV.", "Each mass is that of one parabolic band with as many holes and the same conductivity or Seebeck coefficient. Those are of the holes alone, and count the undoped crystal's own among them.", "The values without an axis are for grains of all orientations side by side. In so low a symmetry the axes are the conductivity's principal ones, which are found anew at each doping and temperature.", "While one sign of carrier conducts, the coefficient depends on how the relaxation time changes with energy, and not on its length. The second set of values has scattering in proportion to the density of states, which in doped crystals missed measurements by more, nearly always falling short, and sometimes had the wrong sign.", "Doping only moves the Fermi level in the static crystal's bands, which is crude at 10²¹ per cm³. Phonon drag and polarons are left out, and whether the crystal can be so doped or so heated isn't calculated."], "caution": "Some of these results are doubtful; see the notes after them.", "values": {"net_doping_per_cm3": [1e+18, 1e+19, 1e+20, 1e+21], "seebeck_coefficient_microvolt_per_K": {"300 K": [377, 190, 59, 29], "600 K": [472, 278, 116, 55], "900 K": [484, 343, 170, 78]}, "seebeck_coefficient_with_scattering_by_density_of_states_microvolt_per_K": {"300 K": [323, 141, 21, -18], "600 K": [410, 216, 52, -38], "900 K": [453, 268, 88, -34]}, "seebeck_coefficient_by_axis_microvolt_per_K": {"best conducting": {"300 K": [375, 188, 58, 24], "600 K": [470, 276, 114, 44], "900 K": [494, 340, 166, 62]}, "second": {"300 K": [376, 188, 54, 38], "600 K": [466, 271, 130, 72], "900 K": [438, 331, 192, 102]}, "third": {"300 K": [385, 197, 67, 25], "600 K": [486, 292, 104, 55], "900 K": [509, 364, 156, 81]}}, "conductivity_over_relaxation_time_1e18_per_ohm_m_s": {"300 K": [0.071, 0.7, 5.6, 26], "600 K": [0.062, 0.61, 5.1, 24], "900 K": [0.057, 0.5, 4.3, 22]}, "conductivity_over_relaxation_time_by_axis_1e18_per_ohm_m_s": {"best conducting": {"300 K": [0.12, 1.2, 9.0, 43], "600 K": [0.1, 0.99, 8.2, 38], "900 K": [0.09, 0.81, 6.9, 33]}, "second": {"300 K": [0.054, 0.52, 4.0, 24], "600 K": [0.046, 0.44, 3.5, 22], "900 K": [0.041, 0.35, 3.2, 20]}, "third": {"300 K": [0.041, 0.41, 3.8, 12], "600 K": [0.039, 0.39, 3.5, 12], "900 K": [0.038, 0.34, 2.9, 12]}}, "undoped_seebeck_coefficient_microvolt_per_K": {"600 K": 185, "900 K": 127}, "undoped_seebeck_coefficient_with_scattering_by_density_of_states_microvolt_per_K": {"600 K": 741, "900 K": 496}, "undoped_seebeck_coefficient_by_axis_microvolt_per_K": {"best conducting": {"600 K": 321, "900 K": 212}, "second": {"600 K": -47, "900 K": -52}, "third": {"600 K": 208, "900 K": 178}}, "undoped_conductivity_over_relaxation_time_1e18_per_ohm_m_s": {"600 K": 0.00056, "900 K": 0.021}, "undoped_conductivity_over_relaxation_time_by_axis_1e18_per_ohm_m_s": {"best conducting": {"600 K": 0.00081, "900 K": 0.031}, "second": {"600 K": 0.00051, "900 K": 0.019}, "third": {"600 K": 0.00035, "900 K": 0.014}}, "undoped_carriers_of_each_sign_per_cm3": {"600 K": 5700000000000000.0, "900 K": 2.7e+17}, "fermi_level_below_the_valence_band_top_eV": {"300 K": [-0.05, 0.02, 0.17, 0.47], "600 K": [-0.16, -0.03, 0.14, 0.44], "900 K": [-0.29, -0.11, 0.1, 0.41]}, "conductivity_mass_in_electron_masses": {"300 K": [0.39, 0.41, 0.5, 1.1], "600 K": [0.45, 0.46, 0.55, 1.2], "900 K": [0.55, 0.56, 0.65, 1.3]}, "seebeck_mass_in_electron_masses": {"300 K": [0.4, 0.41, 0.43, 0.96], "600 K": [0.42, 0.43, 0.46, 0.92], "900 K": [0.48, 0.48, 0.53, 0.9]}, "highest_power_factor_over_relaxation_time_1e10_W_per_m_K2_s": {"300 K": 2.7, "600 K": 7.3, "900 K": 14}, "doping_at_that_power_factor_per_cm3": {"300 K": 2e+19, "600 K": 8e+20, "900 K": 6e+20}, "seebeck_coefficient_at_that_power_factor_microvolt_per_K": {"300 K": 138, "600 K": 59, "900 K": 92}, "with_a_coefficient_of_at_least_100_microvolt_per_K": {"highest_power_factor_over_relaxation_time_1e10_W_per_m_K2_s": {"600 K": 6.9, "900 K": 14}, "doping_at_that_power_factor_per_cm3": {"600 K": 7e+19, "900 K": 5e+20}, "seebeck_coefficient_at_that_power_factor_microvolt_per_K": {"600 K": 140, "900 K": 100}}, "gap_of_these_bands_eV": 0.96}, "structure": {"cell": {"a": 13.049, "b": 7.587, "c": 6.637, "beta": 118.92}, "sites": [["Ag", "2a", 0, 0, 0], ["Ag", "2a", 0.2921, 0, 0.0269], ["Ag", "2a", 0.589, 0, 0.7982], ["P", "2a", 0.0832, 0, 0.7245], ["P", "2a", 0.4917, 0, 0.0485], ["P", "2a", 0.8104, 0, 0.0399], ["P", "4b", 0.0209, 0.2443, 0.5272], ["P", "4b", 0.0802, 0.2713, 0.2622], ["P", "4b", 0.2627, 0.3507, 0.498], ["P", "4b", 0.3333, 0.2775, 0.2676]], "relaxed_in": "r²SCAN", "starting_structure": "a measured one from the Crystallography Open Database"}, "ground_state": {"method": "r²SCAN", "program": "dft", "energy_above_hull_meV_per_atom": 0, "magnetic_order": "none"}, "notes_on_the_results": {"notes": ["The undoped crystal's own electrons and holes change the coefficient by 10 μV/K or more up to 10¹⁸ per cm³ at 900 K, and the second set's often at heavier doping and lower temperature too. Those values hang on the gap, and on giving electrons and holes the same relaxation time. r²SCAN usually makes a gap too narrow. HSE06 gives these bands a gap of 1.44 eV.", "The bands have a gap of 0.96 eV, against a gap of 0.97 eV without spin–orbit coupling.", "Within 0.3 eV of their top, the valence bands have maxima at Γ (one valley).", "The undoped values hang on the gap, and the coefficient above all on the assumption that electrons and holes have the same relaxation time. At 600 K they hold only for a perfect crystal, since a real one's defects can outnumber so few carriers. At 300 K the gap is too wide for the sums to give them.", "The highest power factor is sought among the dopings of 10¹⁷ to 10²¹ per cm³ that give the coefficient the carriers' own sign, and leave the Fermi level within 0.5 eV of the gap. At 600 and 900 K its coefficient is under 100 μV/K in size, so the carriers' own conduction of heat would leave a poor thermoelectric.", "The remaining notes are on the crystal's structure and ground state.", "At its size, the gap in r²SCAN is typically 20 to 40% too narrow, by our tests, and can be under half the real one."]}, "run_times": {"this_property": ["r²SCAN+SOC single point with band energies, 3 runs (14 atoms, 72 k-points): from 39 s (bands at 45 k-points) to 2.1 min (bands at 237 k-points) on 16 vCPUs (AMD EPYC), summing to 4.8 min.", "BoltzTraP2, band interpolation and Boltzmann transport (14 atoms, 22 bands, 458 irreducible k-points): 10 s on 4 vCPUs (AMD EPYC).", "BoltzTraP2, band interpolation and search for valleys (14 atoms, 22 bands, 458 irreducible k-points): 5 s on 4 vCPUs (AMD EPYC).", "Together these used 79 vCPU-minutes."]}}